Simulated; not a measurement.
{"formula": "RbTi5Se8", "space_group": "C2/m", "property": "altermagnetism and spin splitting", "method": {"name": "r²SCAN", "program": "dft", "known_error": "Its classing of a given order agreed with a second analysis for all 137 antiferromagnets in our tests, so it is as sure as the calculated order and structure."}, "notes": ["In the calculated order, spins are opposed in all of the Ti2–Ti3 pairs at 3.19 Å and in none of the Ti3–Ti3 pairs at 3.34 Å. An element's sites are numbered as they come in the structure. The real crystal's pattern can be another.", "The remaining notes are on the crystal's structure and ground state.", "Without a U, r²SCAN can turn an insulating sulfide or selenide with moments into a metal, as r²SCAN did GaV₄S₈ in our tests, though most such metals had no gap in HSE06 either.", "r²SCAN can give a metal moments that are too large, or that the real one lacks, and can choose the wrong order."], "caution": "The crystal's structure or ground state is in some doubt; see the notes after the results.", "structure": {"cell": {"a": 19.044, "b": 3.663, "c": 9.202, "beta": 104.34}, "sites": [["Rb", "2a", 0, 0, 0], ["Ti", "2d", 0, 0.5, 0.5], ["Ti", "4i", 0.1554, 0, 0.494], ["Ti", "4i", 0.2087, 0, 0.8515], ["Se", "4i", 0.0735, 0, 0.6702], ["Se", "4i", 0.2597, 0, 0.3384], ["Se", "4i", 0.3377, 0, 0.0036], ["Se", "4i", 0.412, 0, 0.6766]], "relaxed_in": "r²SCAN", "starting_structure": "a calculated one from the Materials Project"}, "values": {"is_altermagnet": false, "largest_spin_moment_within_a_sphere_μB": 0.73}, "ground_state": {"method": "r²SCAN", "program": "dft", "energy_above_hull_meV_per_atom": 0, "magnetic_order": "antiferromagnetic", "kind_of_order_is_decided_in_this_method": false}, "notes_on_the_results": {"notes": ["It isn't an altermagnet, since a translation takes one spin's atoms to the other's, which makes the two spins' bands the same at every k-point. None of the orders that were searched is one.", "The remaining notes are on the crystal's structure and ground state.", "The magnetic order is undecided, since the lowest states are too close to rank with confidence."]}}